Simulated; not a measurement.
{"step": "(CH3)2NNH2* → N(CH3)2* + NH2*", "covered_by": "PhMe*, 2 in the cell, or 1.1 a nm²", "abbreviations": {"PhMe": "toluene, C7H8"}, "face": "Mo(110)", "about": "Part of a network of reactions for the thermal atomic layer deposition of Mo on itself. The slab was cut from the crystal at rev-vdW-DF2's lattice (a = 3.149 Å), and is 6.7 Å thick, with its lowest 50% of atoms held. In rev-vdW-DF2's tests of this slab with Cl, CO and an adatom, a finer k-mesh than the energies' moved an energy of adsorption by up to 0.03 eV (1.5%), a wider cell (where the site was the same) by 0.02 eV (0.8%), and more held layers by 0.02 eV (0.9%), where the percentages are of those energies' mean size. ", "method": "Plane-wave PAW DFT in our DFT code. rev-vdW-DF2 made the structures and vibrations, from starts that learned potentials proposed, and r²SCAN+rVV10, optB88-vdW and RPBE are single points on those structures. optB88-vdW is close kin to rev-vdW-DF2, so their agreement shows little. RPBE has no dispersion, so it binds large fragments too weakly, to the slab and to each other. A star marks what is adsorbed. Energies are electronic, with no zero-point energy unless they say so. PET-MAD ran with D3 dispersion. The slab is Mo100, with its lowest 50 atoms held, in a cell of 1.75 nm² by 25 Å, with a dipole correction. Its k-mesh is 2×2 shifted for structures and 3×3 for energies, which are extrapolated from a Gaussian smearing of 0.2 eV. Each energy had a search for lower electronic states. rev-vdW-DF2's also tested for a magnet, and the other methods have spin only where it found one. In a bond or a structure the slab's atoms are marked (s) and the layer's (l), and z is from the slab's highest atom under the layer alone. Atoms count as bonded within 1.22 times the sum of their covalent radii plus 0.1 Å, and hollows of different stacking aren't told apart. Wavenumbers are with the slab held still, so by the reduced mass the stretch of a bond to one of its atoms is too low, by up to about half where that atom is much the lighter. The layer is held still too, so the stretch of a heavy atom's bond to one of its light atoms can be several times too low. The layer's copies are spectators, and whatever the equation names is added to them. Every structure has that same count, which stay whole on the slab but are arranged anew, and its energy is taken against the layer alone, as its own search arranged it, which needn't be the lowest way. What is added can squeeze the spectators into the rest of a small cell, which can cost more than on a wide face at this coverage. Only a metal atom that is added, bare or in a complex, may bond to spectators, and not if one of its ligands is their like. Any other bond to one counts as another species, and so as another step. Whether such a layer would form, or last at a process's temperature, isn't tested here. Each reactant and product is at its lowest found, in a cell of its own with the whole layer.", "the_layer_alone_in_rev-vdW-DF2": {"copies_by_their_bonds": {"C to 1 Mo (×3); C to 2 Mo (×2); C to 3 Mo": 2}}, "search": "The learned potential PET-MAD began 18 scans and 40 guesses with the bonds half made, tried tops in 112 further arrangements of the spectators, and refined the lowest. DFT tried 3 of its lowest paths, and a lower one may exist. Moves between sites, of the spectators too, are taken to be faster than the step.", "known_errors": ["Against 15 barriers of small molecules on Ru, Rh, Ir and NiAl, derived from measurements (three are those of functionals that match molecular beams, one of them RPBE), the mean absolute error was 0.41 eV (46% of the mean size) in rev-vdW-DF2, 0.50 (55%) in r²SCAN+rVV10, 0.35 (39%) in optB88-vdW and 0.16 (18%) in RPBE. On average rev-vdW-DF2 put the 7 from the gas 0.56 eV (77%) too low, the 5 splittings on the surface 0.29 eV (31%) too low and the 3 recombinations 0.28 eV (22%) too high. In rev-vdW-DF2, 29 differences between them of over 0.2 eV (0.87 on average) were 58% off, and 86% had the right sign. So rev-vdW-DF2 missed our pass mark (0.2 eV and 25%, with differences under 50% off and 85% right in sign). RPBE met it. Trends between faces are barely tested. No measured case had a halogen, a precursor or a large ligand, or was on Mo or a silicide.", "That check is of clean faces. Among spectators only two values were checked, water's binding among O on Ru and CO's barrier to burning among O on Rh (with 0.44 of a layer, against the measured 0.5), and the mean absolute error was 0.18 eV (20% of the mean size) in rev-vdW-DF2, 0.33 (37%) in r²SCAN+rVV10, 0.18 (21%) in optB88-vdW and 0.27 (30%) in RPBE. These are too few for a pass.", "A lower arrangement may exist. A fragment that is no step's reactant has seldom had such a start.", "Of 161 random states and tops on covered faces, a search twice as long from another seed found one lower by over 0.1 eV for 29 (18%), by 1.12 eV at most, and only a higher one for 25. It found one for 1 of the 2 that had none.", "In 14 random cases with no spin in the narrower cells, VASP's r²SCAN+rVV10 gave the saddles' heights over their two ends within 0.008 eV of this program's on average (1.0% of their mean size), and 0.04 eV at worst."], "outcome": "The top is a saddle that was converged on DFT's forces, with a negative curvature along its mode. DFT relaxations from its two sides gave the structures before and after it. Those could stop at 0.05 eV/Å, so either may be a shelf and no true minimum.", "top_above_the_reactants_eV": {"covered": {"rev-vdW-DF2": 0.31, "r²SCAN+rVV10": 0.41, "optB88-vdW": 0.26, "RPBE": 0.32, "range": "0.15 eV, 46% of their mean size (0.15 eV without RPBE)"}, "clean": {"rev-vdW-DF2": 0.34, "r²SCAN+rVV10": 0.45, "optB88-vdW": 0.29, "RPBE": 0.32}}, "top_above_the_free_molecule_eV": {"covered": {"rev-vdW-DF2": -1.22, "r²SCAN+rVV10": -1.28, "optB88-vdW": -1.31, "RPBE": -0.05, "range": "1.26 eV, 131% of their mean size (0.09 eV without RPBE)", "signs": "agree"}, "clean": {"rev-vdW-DF2": -1.44, "r²SCAN+rVV10": -1.52, "optB88-vdW": -1.51, "RPBE": -0.29}}, "rise_of_the_top_from_the_clean_face_eV": {"rev-vdW-DF2": 0.22, "r²SCAN+rVV10": 0.24, "optB88-vdW": 0.2, "RPBE": 0.24, "range": "0.04 eV, 18% of their mean size (0.04 eV without RPBE)", "signs": "agree"}, "rates": {"about": "By transition-state theory, at kT/h over the highest in free energy of the top and the two sides, with no tunnelling, diffusion or count of equivalent paths. Where two fragments meet, a constant is per site, and is to be multiplied by both coverages. The adsorbate's atoms vibrate harmonically on a rigid slab, with imaginary modes and those under 50 cm⁻¹ raised to that, which understates the entropy of what is loosely bound. They leave out the layer's own vibrations and the entropy of its arrangements. The products apart have no energy here, so no rise to them is counted.", "°C": [200, 300, 400], "forward": {"rev-vdW-DF2_zero_point_change_to_the_top_eV": -0.1, "rev-vdW-DF2_prefactor_over_the_top_at_300_°C_per_s": "1.5e+13", "log10_rate_constant_per_s": {"rev-vdW-DF2": [10.8, 11.3, 11.6], "r²SCAN+rVV10": [9.8, 10.4, 10.9], "optB88-vdW": [11.3, 11.7, 12.0], "RPBE": [10.7, 11.2, 11.6], "range": [1.5, 1.3, 1.1], "range_without_RPBE": [1.5, 1.3, 1.1]}}, "from_the_gas": {"about": "Of an ideal gas that is trapped at every collision, and then either leaves or takes this step, on 15 sites a nm². It assumes a free way to where the path begins, which may be a ready hole in the layer, so the real chance may be orders of magnitude lower.", "collisions_per_site_and_s_at_10_Pa": [10000.0, 9500.0, 8700.0], "log10_chance_per_collision_if_the_way_in_is_free": {"rev-vdW-DF2": [0.0, 0.0, 0.0], "r²SCAN+rVV10": [0.0, 0.0, 0.0], "optB88-vdW": [0.0, 0.0, 0.0], "RPBE": [-4.0, -4.0, -4.0], "range": [4.0, 4.0, 4.0], "range_without_RPBE": [0.0, 0.0, 0.0]}}}, "in_rev-vdW-DF2": {"apart": {"(CH3)2NNH2*": "N to 1 Mo (×2)", "NH2*": "N to 2 Mo"}, "along_the_path": {"before": {"eV_against_the_top_on_the_structures_mesh": -0.3, "parting_N5–N10_Å": 1.48, "bonded": "N to 1 Mo (×2)"}, "top": {"eV_against_the_top_on_the_structures_mesh": 0.0, "parting_N5–N10_Å": 1.81, "bonded": "N to 1 Mo (×2)"}, "after": {"eV_against_the_top_on_the_structures_mesh": -2.57, "parting_N5–N10_Å": 3.0, "bonded": "N to 2 Mo (×2)"}}, "at_the_top": {"bonds_to_the_slab_Å": {"N5–Mo(s)": [2.25], "N10–Mo(s)": [2.14]}, "own_bonds_Å": {"C1–N5": 1.47, "N5–C6": 1.47, "N5–N10": 1.81}, "bader_charge_e": -0.26, "bader_charges_e": {"C1": 0.29, "N5": -0.79, "C6": 0.28, "N10": -0.85}, "work_function_eV": {"the_layer_alone": 3.99, "with_it": 3.4}, "wavenumbers_cm-1": "527i 66 100 111 196 206 268 279 317 331 442 485 495 838 862 907 985 1058 1106 1131 1173 1360 1378 1403 1406 1422 1427 1446 2856 2863 2923 2937 2972 2982 3286 3392", "to_the_nearest_spectators_Å": ["H12–H(l) 2.59", "H9–H(l) 3.33"], "structure_Å": "C1 0.00 0.00 2.96; H2 0.49 -0.84 2.43; H3 0.42 0.09 3.98; H4 -1.07 -0.23 3.04; N5 0.17 1.24 2.21; C6 -0.25 2.39 3.02; H7 0.21 2.35 4.03; H8 0.02 3.33 2.51; H9 -1.35 2.37 3.13; N10 1.97 1.40 2.05; H11 2.16 2.30 2.51; H12 2.30 0.64 2.66; Mo(s) -0.26 1.27 0.00; Mo(s) 2.53 1.23 -0.02; H(l) 3.65 -1.49 2.09; H(l) -4.05 4.02 2.10"}}, "notes": ["Some of the clean face's values are from a cell of another width."], "doubts": ["The barrier to getting through the layer from the gas has no estimate here, and may be what limits this step."], "run_times": ["a search for a fragment's layers with the learned potential PET-MAD (175 atoms): 1,630 s on 16 vCPUs (AMD EPYC).", "anneals by molecular dynamics, and relaxations with a learned potential, and not DFT (130 atoms): 56 s on one shared H100.", "relaxations with a learned potential, and not DFT (130 atoms): 2 s on one shared H100.", "rev-vdW-DF2 relaxation of a slab in our DFT code, 4 runs (130 atoms): 280 to 447 s each on 16 vCPUs (AMD EPYC).", "rev-vdW-DF2 single point on a slab in our DFT code, with a search for lower electronic states, 3 runs (130 to 142 atoms): 67 to 724 s each on 16 vCPUs (AMD EPYC).", "a search for a fragment's poses with the learned potential PET-MAD (112 atoms): 461 s on 16 vCPUs (AMD EPYC).", "a search for a step's saddles with the learned potential PET-MAD, 2 runs (112 to 142 atoms): 1,146 to 2,016 s each on 16 vCPUs (AMD EPYC).", "a search for a fragment's poses among spectators with the learned potential PET-MAD (142 atoms): 775 s on 16 vCPUs (Intel Xeon).", "rev-vdW-DF2 search for a saddle and its ends in our DFT code, with the learned potential PET-MAD choosing the steps (142 atoms): 4,742 s on 16 vCPUs (Intel Xeon).", "r²SCAN+rVV10 single point on a slab in our DFT code, with a search for lower electronic states, 2 runs (130 to 142 atoms): 293 to 367 s each on 16 vCPUs (AMD EPYC).", "optB88-vdW single point on a slab in our DFT code, with a search for lower electronic states, 2 runs (130 to 142 atoms): 108 to 126 s each on 16 vCPUs (AMD EPYC).", "RPBE single point on a slab in our DFT code, with a search for lower electronic states, 2 runs (130 to 142 atoms): 119 to 120 s each on 16 vCPUs (AMD EPYC, Intel Xeon).", "rev-vdW-DF2 force constants of an adsorbate by finite differences in our DFT code, 2 runs (142 atoms): 1,317 to 1,332 s each on 16 vCPUs (AMD EPYC)."]}